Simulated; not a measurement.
{"formula": "C24H20Cd2Cl2N12O2", "space_group": "P-1", "property": "point defect", "of": {"defect": "C vacancy", "site_is_one_of": [["C", "2i", 0.0555, 0.9685, 0.8786], ["C", "2i", 0.1062, 0.731, 0.6359], ["C", "2i", 0.1021, 0.926, 0.7481], ["C", "2i", 0.1415, 0.0538, 0.9439], ["C", "2i", 0.1794, 0.0248, 0.6348], ["C", "2i", 0.1929, 0.8181, 0.5228], ["C", "2i", 0.2264, 0.9688, 0.521], ["C", "2i", 0.296, 0.1194, 0.8951], ["C", "2i", 0.4208, 0.0384, 0.8376], ["C", "2i", 0.4277, 0.7407, 0.1886], ["C", "2i", 0.4389, 0.8905, 0.2036], ["C", "2i", 0.4447, 0.3291, 0.8748]]}, "method": {"name": "r²SCAN+rVV10 supercell at one k-point, searched from several starting structures in PBEsol, corrected for its size, and set against HSE06's band edges", "program": "VASP 6.6.1, with our DFT code for the band edges and the permittivity, and pydefect 0.10.1 for the correction"}, "notes": ["The remaining notes are on the crystal's structure and ground state.", "r²SCAN makes azides too stable beside N₂. So an azide can seem stable though the real one would release energy by giving off N₂.", "The gap in r²SCAN+rVV10 is typically 20 to 30% too narrow, by our tests."], "caution": "Some of these results are doubtful; see the notes after them.", "structure": {"cell": {"a": 8.374, "b": 8.819, "c": 9.984, "alpha": 72.62, "beta": 87.12, "gamma": 82.94}, "sites": [["Cd", "2i", 0.1393, 0.3292, 0.0917], ["C", "2i", 0.0555, 0.9685, 0.8786], ["C", "2i", 0.1062, 0.731, 0.6359], ["C", "2i", 0.1021, 0.926, 0.7481], ["C", "2i", 0.1415, 0.0538, 0.9439], ["C", "2i", 0.1794, 0.0248, 0.6348], ["C", "2i", 0.1929, 0.8181, 0.5228], ["C", "2i", 0.2264, 0.9688, 0.521], ["C", "2i", 0.296, 0.1194, 0.8951], ["C", "2i", 0.4208, 0.0384, 0.8376], ["C", "2i", 0.4277, 0.7407, 0.1886], ["C", "2i", 0.4389, 0.8905, 0.2036], ["C", "2i", 0.4447, 0.3291, 0.8748], ["O", "2i", 0.3423, 0.4299, 0.5203], ["N", "2i", 0.0412, 0.6758, 0.2884], ["N", "2i", 0.0499, 0.6286, 0.1918], ["N", "2i", 0.0588, 0.5845, 0.0891], ["N", "2i", 0.061, 0.7839, 0.7455], ["N", "2i", 0.0817, 0.0824, 0.0614], ["N", "2i", 0.3109, 0.2597, 0.9177], ["H", "2i", 0.0725, 0.6155, 0.6378], ["H", "2i", 0.2008, 0.1436, 0.6342], ["H", "2i", 0.2273, 0.7669, 0.4384], ["H", "2i", 0.2877, 0.0451, 0.4328], ["H", "2i", 0.3337, 0.3954, 0.4374], ["H", "2i", 0.3225, 0.6788, 0.2238], ["H", "2i", 0.3391, 0.9539, 0.2453], ["H", "2i", 0.4117, 0.9211, 0.8272], ["H", "2i", 0.4533, 0.3967, 0.5466], ["H", "2i", 0.4504, 0.4442, 0.8919], ["Cl", "2i", 0.3752, 0.2988, 0.2481]], "relaxed_in": "r²SCAN+rVV10", "starting_structure": "a measured one from the Crystallography Open Database"}, "values": {"stable_charges": null, "transition_levels": null, "formation_energy_with_fermi_level_at_valence_band_top_eV": null, "formation_energy_with_fermi_level_in_mid_gap_eV": null}, "ground_state": {"method": "r²SCAN+rVV10", "program": "our DFT code", "energy_above_hull_meV_per_atom": 258, "magnetic_order": "none"}, "notes_on_the_results": {"notes": ["By its imaginary polar vibration the perfect crystal would distort at 0 K, and these numbers are for the undistorted form.", "Charges from +2 to −2 were calculated, in a supercell of 124 atoms whose images lie 11.2 Å apart. There, at one mean-value k-point, away from Γ, VASP relaxed 16 defect structures with PBEsol, and then, with r²SCAN+rVV10, the best at each charge that the defect held. A relaxation stops, often at its first step in the second functional, once it is predicted to gain under 4 meV more in the first or 8 meV in the second, and that gain is counted. One that runs out of steps may have up to 50 meV left. The size correction (after Kumagai and Oba) uses a static permittivity taken as 4 to 129 by axis. In our DFT code's perturbation theory with r²SCAN a polar vibration is imaginary, at 175i cm⁻¹, so the crystal has no static permittivity of its own, and that vibration is taken as real and very soft. Of the twelve sites that C has, only three were calculated.", "In our DFT code's perturbation theory with r²SCAN a polar vibration at Γ is imaginary, at 175i cm⁻¹, so the crystal would distort, unless zero-point motion or heat holds it. The numbers below are for its undistorted form, and may include some of that distortion's gain. Any correction for the cell's size uses a stand-in for its permittivity. So they are printed only as calculated, and, whatever is said below, none counts as a value.", "The band edges are HSE06's, by our DFT code, 2.8 eV apart. Aligned by the mean electrostatic potential, HSE06's valence-band top lies 0.45 eV below r²SCAN+rVV10's, and its conduction-band bottom 0.37 eV above r²SCAN+rVV10's, whose gap is 1.99 eV with the supercell's settings. Unless it is said below, a deep level stays put while those edges move, so its depth changes by that edge's shift.", "The defect's levels aren't settled, since at a charge of +2, +1, −1 and −2 the whole cell rearranged. Started from the same rearrangement, the perfect supercell falls by 0.20 eV in PBEsol, so at the search's rough settings the crystal itself isn't stable.", "The study goes on without counting those runs of the defect, so none of the numbers below is settled. That leaves no calculated state at a charge of +2, +1, −1 and −2, though one there may be stable. It may lie far lower, so any formation energy below may be far too high, and any charge beyond those that were calculated is a guess. The perfect crystal itself may gain by the distortion that one of the defect's states sets off. The states that are counted give no level in the gap.", "At a charge of 0, one N atom nearby moves 1.1 Å, into the empty site, and then has 3 C at 1.38 to 1.45 Å, while one other N atom moves 0.6 Å towards the site.", "Formation energy, not settled: 0.91 eV with the Fermi level in mid-gap (0.91 eV at the valence-band top and 0.91 eV at the conduction-band bottom), with a chemical potential, counted from the element at 0 K, of 0.00 eV for C, in equilibrium with elemental C and solid C₃H₆N₆. By these energies the crystal can't form from Cl₂, H₂, N₂ and O₂ at 1000 K and 1 bar (−1.20 eV for Cl, −0.71 eV for H, −1.03 eV for N and −1.10 eV for O), so, of the growths that its competing phases allow, the one that needs the least of those gases is taken, whether or not it is the best. These energies put the crystal 258 meV per atom above its competing phases of other formulas, so it is taken as level with them, which narrows the chemical potentials' range or fixes them.", "At a charge of +2, +1, −1 and −2 at least one starting structure didn't settle, or rearranged the whole cell, and is left out. It didn't settle on every site, so a lower one may have been missed.", "At a charge of 0 it has in effect become N on C's site beside a vacancy of N. No barrier to that change was calculated, so a plain vacancy may persist, with other levels. Only the nearest neighbours are listed, so longer bonds may be left out.", "The remaining notes are on the crystal's structure and ground state.", "Its volume ends 7% smaller than in the measured structure from which it began. The calculation leaves out thermal and zero-point expansion."], "on_the_method": {"known_error": "This sort of defect wasn't checked systematically, but donors' levels deeper than 0.1 eV were 0.4 eV from measured ones on average, and anion vacancies' 0.6 eV; formation energies were 0.5 eV off for Schottky and Frenkel pairs, nearly all in halides, and a like calculation of neutral oxygen vacancies was 0.8 eV off."}}, "run_times": {"this_property": ["Our DFT code, r²SCAN single point, 2 runs (62 atoms): 12 s (18 k-points) and 26 s (72 k-points) on 16 vCPUs (AMD EPYC).", "Our DFT code, r²SCAN single point with band energies, 3 runs (62 atoms): from 20 s (36 k-points, bands at 4 k-points) to 38 s (18 k-points, bands at 70 k-points) on 16 vCPUs (AMD EPYC), summing to 87 s.", "Our DFT code, HSE06 single point with band energies (62 atoms, 18 k-points, bands at 4 k-points): 6.8 min on 32 vCPUs (AMD EPYC).", "Our DFT code, r²SCAN DFPT Γ-point phonons, permittivity and Born charges with their ground state (62 atoms, 24 k-points, further k-points of its own for the field's response): 5.0 min on 16 vCPUs (AMD EPYC).", "pydefect, finite-size charge corrections, 17 runs: 4 to 6 s each on 4 vCPUs, summing to 80 s.", "Its runs, timed or not, include those on the perfect crystal, and any on an element, but not those behind its hull of competing phases."]}}